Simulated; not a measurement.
{"formula": "FeCo6Ge", "space_group": "P-6m2", "property": "Bader charges", "method": {"name": "r²SCAN, with Bader's analysis of the density", "program": "our DFT code", "known_error": "In our tests on over 100 crystals, our DFT code's and VASP's mean charges of an element differed by 0.01 e in the median, and by about 0.3 e at most, in perchlorates, where our DFT code's match a calculation with all the electrons."}, "notes": ["A Bader charge is not an oxidation state: in a salt it's usually smaller, and in an alloy it also counts how the atoms share the space.", "Our own script averages the atoms' charges, and gives any maximum of the density on a bond between two like atoms of a non-metal or metalloid to those atoms.", "Electrons between the atoms, as in an electride, count as an atom's unless the density has a maximum there.", "The remaining notes are on the crystal's structure and ground state.", "r²SCAN puts the magnetic metals Cr, Fe and Co too low in energy beside many of their compounds, so one that has been made can seem unstable, most of all where that element is among its competing phases.", "r²SCAN can give a metal moments that are too large, or that the real one lacks, and can choose the wrong order."], "values": {"mean_charges_e": {"Fe": 0.29, "Co": -0.03, "Ge": -0.12}, "mean_basin_volumes_Å3": {"Fe": 10.6, "Co": 10.9, "Ge": 13.1}}, "structure": {"cell": {"a": 5.008, "c": 4.107}, "sites": [["Fe", "1a", 0, 0, 0], ["Co", "3j", 0.5011, 0.4989, 0], ["Co", "3k", 0.833, 0.167, 0.5], ["Ge", "1d", "1/3", "2/3", 0.5]], "relaxed_in": "r²SCAN", "starting_structure": "a calculated one from the Alexandria database"}, "ground_state": {"method": "r²SCAN", "program": "our DFT code", "energy_above_hull_meV_per_atom": 158, "magnetic_order": "ferromagnetic"}, "run_times": {"this_property": ["Our DFT code, r²SCAN single point with Bader charges (8 atoms, 1,200 k-points, spin-polarised): 2.2 min on 4 vCPUs (AMD EPYC)."]}}